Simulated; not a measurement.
{"formula": "CaMg2Cu2Si2", "space_group": "R-3m", "property": "optical response and colour of a metal", "method": {"name": "r²SCAN", "program": "dft", "known_error": "In our tests on 21 metals, its reflectance near 633 nm missed the measured one by 4 percentage points in the median, but by 19 to 28 in copper, TiN and AuAl₂, and in an earlier test by 38 in VN."}, "notes": ["The spectrum is that of independent particles, without local fields or spin–orbit coupling. The free electrons' damping isn't calculated, but taken as 0.1 eV. The transitions between bands are smeared by 0.1 eV, and their lifetimes, which would smooth peaks and dips, are left out.", "A reflectance is a flat surface's at normal incidence, and the colour is that of its mirror reflection in daylight. They and ε are means over polarisations. The film is free-standing and has that mean ε, and the sunlight is AM1.5G. The sphere is far smaller than the wavelength, and a value for a range is a mean over photon energy.", "r²SCAN puts the filled d bands of Cu too high, so any transitions from them begin too low, in a true metal by some tenths of an eV.", "The lowest plasmon is taken as the first energy at which ε₁ rises through zero with an ε₂ under 2, or under 5 if that zero is sharp. The strongest peak of energy loss can lie far higher."], "values": {"unscreened_plasma_energy_of_free_electrons_eV": 4.04, "least_unscreened_plasma_energy_over_polarisations_eV": 3.08, "polarisation_of_plasmon_and_onset": "across c", "lowest_plasmon_eV": 1.04, "interband_onset_eV": null, "width_of_clear_window_above_plasmon_eV": 0.0, "reflectance_percent": {"450 nm": 55, "550 nm": 43, "633 nm": 42, "650 nm": 42}, "permittivity_at_633_nm": {"ε1": 8.9, "ε2": 13}, "interband_ε2": {"0.5 eV": 6.2, "0.75 eV": 2.0, "1 eV": 0.93, "1.25 eV": 4.1, "1.5 eV": 13, "2 eV": 13, "3 eV": 19, "5 eV": 7.0}, "colour_CIELAB": {"L*": 72, "a*": 3, "b*": -11, "C*": 12}, "sunlight_absorbed_by_an_opaque_piece_percent": 54, "daylight_through_a_10_nm_film_percent": 31, "width_of_hyperbolic_range_eV": 0.13, "absorption_of_a_small_sphere_in_water_um2_per_um3": {"400 to 700 nm": 9.6, "700 to 1350 nm": 6.0}, "mean_interband_ε2_from_800_to_2500_nm": 4.3}, "structure": {"cell": {"a": 4.175, "c": 24.953}, "sites": [["Ca", "3a", 0, 0, 0], ["Mg", "6c", 0, 0, 0.1333], ["Cu", "6c", 0, 0, 0.4189], ["Si", "6c", 0, 0, 0.2505]], "relaxed_in": "r²SCAN", "starting_structure": "a calculated one from the Alexandria database"}, "ground_state": {"method": "r²SCAN", "program": "dft", "energy_above_hull_meV_per_atom": 31, "magnetic_order": "none"}, "notes_on_the_results": {"notes": ["The free electrons' plasma energy is 4.04 eV (4.4 across c and 3.1 along c). The plasmon is given for light polarised across c, where the crystal conducts best. With the transitions between bands, the lowest plasmon lies at 1.04 eV, where that polarisation's ε₁ rises through zero and ε₂, with the free electrons' part, is 3.2. With such a loss a zero counts only if its width is under a fifth of its energy, and this one's width is 0.11 eV, which depends on the assumed damping. By axis, the lowest plasmons are: 1.04 eV across c and 0.80 eV along c.", "Up to 8 eV, the mean ε₂ of the transitions between bands has local peaks of 14 at 1.7 eV and 26 at 2.7 eV. For light polarised across c, the ε₂ of the transitions between bands is already over 1 at 0.3 eV, the lowest energy that is looked at, so no onset is given. It is over 1 at the plasmon, so no clear window, in which it would stay under 1, opens there.", "At 633 nm, by axis, ε is 7.7 + 16i across c and 11 + 7.7i along c. Depending on the polarisation, it reflects 45% across c and 35% along c, a contrast of 10 points.", "Between 0.5 and 5 eV, a small sphere of it in water absorbs with its most prominent peak at 0.99 eV, where its cross-section for each volume is 21 μm² per μm³ and ε is −3.1 + 3.3i for the polarisation that absorbs most. By 5 eV that cross-section has risen further, to 75. The sphere's plasmon needs ε₁ near −3.5 and a small ε₂.", "From 0.85 eV to 0.98 eV the crystal is hyperbolic: ε₁ is negative for one polarisation and positive for another, and in both larger in size than ε₂. The loss matters least at 0.89 eV, where ε is −10 + 4.3i across c and 3.3 + 1.4i along c. Its lower end is set by the positive ε₁, and just beyond it ε is 1.5 + 1.7i along c. Its upper end is set by the negative ε₁, and just beyond it ε is −3.1 + 3.3i across c."]}, "run_times": {"this_property": ["r²SCAN single point with independent-particle optics (7 atoms, 512 k-points, 82 bands, k·p interpolation between the k-points): 47 s on 4 vCPUs (AMD EPYC)."]}}